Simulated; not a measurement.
{"formula": "C8H12CuN6O4", "space_group": "P-1", "property": "band gap", "method": {"name": "HSE06, without phonons or spin–orbit coupling", "program": "dft", "known_error": "In our tests on nine magnetic oxides of copper, HSE06's gap was always wider than the measured one, by 1.4 eV on average."}, "notes": ["The least direct gap is taken within one spin.", "Excitations within a partly filled d shell can absorb light far below this gap.", "Coordinates of k are in the reciprocal axes of the conventional cell.", "The remaining notes are on the crystal's structure and ground state.", "r²SCAN+rVV10 can choose the wrong magnetic order, or give one to a crystal that really has none."], "caution": "The crystal's structure or ground state is in some doubt; see the notes after the results.", "structure": {"cell": {"a": 7.758, "b": 8.122, "c": 9.757, "alpha": 83.43, "beta": 77.97, "gamma": 78.54}, "sites": [["Cu", "2i", 0.1849, 0.4224, 0.365], ["C", "2i", 0.0718, 0.4045, 0.8133], ["C", "2i", 0.0833, 0.7308, 0.011], ["C", "2i", 0.1936, 0.6481, 0.0986], ["C", "2i", 0.207, 0.1299, 0.5843], ["C", "2i", 0.2463, 0.2399, 0.9864], ["C", "2i", 0.32, 0.0461, 0.6694], ["C", "2i", 0.3767, 0.9201, 0.2931], ["C", "2i", 0.4403, 0.2501, 0.5416], ["O", "2i", 0.0089, 0.8114, 0.6932], ["O", "2i", 0.0638, 0.6218, 0.5499], ["O", "2i", 0.4187, 0.5056, 0.3082], ["O", "2i", 0.4982, 0.2985, 0.1804], ["N", "2i", 0.0839, 0.3045, 0.9316], ["N", "2i", 0.0954, 0.5638, 0.2086], ["N", "2i", 0.1179, 0.7379, 0.5999], ["N", "2i", 0.2838, 0.257, 0.5042], ["N", "2i", 0.4596, 0.5801, 0.7788], ["N", "2i", 0.4666, 0.1245, 0.6414], ["H", "2i", 0.0784, 0.1062, 0.5758], ["H", "2i", 0.1077, 0.8049, 0.9125], ["H", "2i", 0.185, 0.4513, 0.7485], ["H", "2i", 0.2192, 0.251, 0.0992], ["H", "2i", 0.294, 0.1078, 0.9647], ["H", "2i", 0.2737, 0.8528, 0.3526], ["H", "2i", 0.3132, 0.937, 0.7427], ["H", "2i", 0.3353, 0.6413, 0.0877], ["H", "2i", 0.3283, 0.0552, 0.2935], ["H", "2i", 0.347, 0.3149, 0.936], ["H", "2i", 0.4104, 0.8836, 0.1853], ["H", "2i", 0.4634, 0.6698, 0.5006]], "relaxed_in": "r²SCAN+rVV10", "starting_structure": "a measured one from the Crystallography Open Database"}, "values": {"band_gap_eV": 3.52, "gap_type": "between opposite spins", "valence_top_at": "zone-boundary point k = (0.5, 0, 0.5)", "conduction_bottom_at": "Γ", "least_direct_gap_eV": 3.68, "least_direct_gap_at": "zone-boundary point k = (0, 0.5, 0.5)", "sizes_of_the_largest_moments_within_atomic_spheres_μB": {"Cu": 0.71}}, "ground_state": {"method": "r²SCAN+rVV10", "program": "dft", "energy_above_hull_meV_per_atom": 384, "band_gap_eV": 1.47, "magnetic_order": "ferromagnetic", "kind_of_order_is_decided_in_this_method": false}, "notes_on_the_results": {"notes": ["The valence top is in the majority spin, and the conduction bottom in the other.", "The remaining notes are on the crystal's structure and ground state.", "Its volume ends 8% smaller than in the measured structure from which it began. The calculation leaves out thermal and zero-point expansion.", "The magnetic order is undecided, since the lowest states are too close to rank with confidence.", "The gap depends on the order: in r²SCAN+rVV10 and on the same k-points, another state, with opposed spins and no net moment, has a gap that is 0.09 eV wider."]}, "run_times": {"this_property": ["HSE06 single point with band energies (62 atoms, 18 k-points, bands at 6 k-points, spin-polarised): 1.8 min on 32 vCPUs (Intel Xeon)."]}}